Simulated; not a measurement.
{"formula": "CaIr2Si", "space_group": "I4_1/amd", "property": "orbital make-up of the electronic states", "method": {"name": "r²SCAN, with Löwdin's projections of the states", "program": "our DFT code", "known_error": "In our tests on 61 crystals, our DFT code and VASP agreed within 0.05 eV on a centre and 1 point on a share nine times in ten, but another choice of orbitals often changes a share by 10 to 60% of itself, and typically moves a centre by 0.1 eV, or by 0.3 for an early metal's d and 0.7 for a metal's p."}, "notes": ["Our DFT code projects the states on free atoms' orbitals, made orthogonal by Löwdin's method, and our own script averages over energy, so counts and shares are approximate.", "A shell's centre is the mean energy of the middle 80% of its filled states, over all its element's atoms, and its marks are the means around their 10% and 90% points. Its count includes its share of the bonds, so a formally empty shell has one too.", "Energies are from the Fermi level, and states are counted down to −12 eV, or −17 for Si 3p. A shell may have gaps between its marks, so its centre is a mean and needn't be a level. Weight in a distant band can pull a mark far out, and the centre too.", "Densities of states are of both spins, and are converged to about 5%, except beside narrow peaks and in dips. Those at the Fermi level are averaged over about 0.1 eV, so beside a steep edge they take in its tail.", "The rest of the states lies in shells that aren't named, such as most elements' outer s, or in no orbital, as between the atoms. Most metals' empty p shells aren't projected on, so their neighbours' counts and shares take in part of that weight.", "The empty d shell of Ca is projected on for the shares, and not for the counts.", "The d shell of Ca is wide enough to take in part of the neighbours' states, so its weight at the Fermi level can be too high.", "These states are calculated without spin–orbit coupling, which would split Ir 5d."], "caution": "The crystal's structure or ground state is in some doubt; see the notes after the results.", "values": {"filled_shells": {"Ir 5d": {"electrons_per_atom": 8.2, "centre_eV": -3.14, "lower_mark_eV": -5.4, "upper_mark_eV": -1.1}, "Si 3p": {"electrons_per_atom": 2.9, "centre_eV": -4.28, "lower_mark_eV": -6.3, "upper_mark_eV": -1.3}}, "states_at_the_fermi_level_per_eV_per_atom": 0.36, "mean_states_per_eV_per_atom_in_ranges_from_the_fermi_level": {"−1.5 to 0 eV": 0.61, "−0.3 to 0 eV": 0.28, "0 to 0.3 eV": 0.44, "0 to 1.5 eV": 0.38}, "shares_at_the_fermi_level_percent": {"Ir 5d": 57, "Ca 3d": 13, "Si 3p": 12, "the rest": 18}, "states_at_the_fermi_level_per_eV_per_atom_of_its_element": {"Ca 3d": 0.19, "Ir 5d": 0.41, "Si 3p": 0.18}}, "structure": {"origin_choice": 2, "cell": {"a": 4.161, "c": 33.366}, "sites": [["Ca", "8e", 0, 0.25, 0.0492], ["Ir", "4a", 0, 0.75, 0.125], ["Ir", "4b", 0, 0.25, 0.375], ["Ir", "8e", 0, 0.25, 0.2318], ["Si", "8e", 0, 0.25, 0.1615]], "relaxed_in": "r²SCAN", "starting_structure": "a calculated one, made by putting other elements into a structure from the Materials Project or the Crystallography Open Database and relaxing it with the learned potential PET-OMat"}, "ground_state": {"method": "r²SCAN", "program": "our DFT code", "energy_above_hull_meV_per_atom": 12, "magnetic_order": "ferrimagnetic", "kind_of_order_is_decided_in_this_method": false}, "notes_on_the_results": {"notes": ["Within 1.5 eV of the Fermi level the density of states, per eV and atom and averaged over about 0.1 eV, is highest (0.92) at −1.05 eV. Within 1.5 eV of the Fermi level it is lowest (0.20) at +0.60 eV.", "The remaining notes are on the crystal's structure and ground state.", "The magnetic order is undecided, since the lowest states are too close to rank with confidence. DFT often gives a metal weak moments that the real one lacks, so this one's may not be real."]}, "run_times": {"this_property": ["Our DFT code, r²SCAN single point with density of states, 2 runs (32 atoms, 405 k-points, 2,048-point k-mesh for the density of states, spin-polarised): 22 min each on 16 vCPUs (AMD EPYC).", "Of these, the runs added for the analysis of the shells (methods run: r²SCAN) used 5.9 vCPU-hours.", "Of these, the runs added for the analysis of the Fermi level (methods run: r²SCAN) used 5.9 vCPU-hours.", "A calculation may also rest on runs that weren't added for it."]}}